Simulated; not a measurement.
{"formula": "CdCr2Se4", "space_group": "Fd-3m", "property": "the electronic and static permittivities, Born charges and optical vibrations at Γ", "method": {"name": "the dielectric response, starting from the crystal as relaxed in BLYP", "program": "our DFT code", "run_in": "BLYP", "as_run": ["Our DFT code calculated the response to a field and the vibrations at Γ by perturbation theory in BLYP, for the relaxed crystal, in its magnetic order. The k-mesh may be coarse for the vibrations. It wasn't refined further, since a small error in their forces would change the static permittivity by under 4%."], "by_quantity": ["birefringence: BLYP, of the electrons alone, at long wavelengths; in size", "refractive index: BLYP, of the electrons alone, at long wavelengths"], "in_general": "Perturbation theory gives the electronic permittivity and, except in most magnets, the Born charges. Where it can't take the ground state's functional, another stands in. Harmonic vibrations give the ions' part. Against measurements, r²SCAN's electronic permittivity was typically 5% off (HSE06's 2%), at worst 31% high or 66% low, and the top frequency 3%. Across 120 crystals, r²SCAN's static permittivity was typically 4% off below 20, and 21% above. Our DFT code gives the electrons' response and force constants. A repeat uses VASP. Our own scripts take slopes where runs give only forces or Berry phases, impose symmetry and sum rules, find the modes, and apply Gonze and Lee's formulas.", "caveats": ["In our tests r²SCAN's ε∞ was 7% above measurement in GaAs, but 29% in Cu₂O, whose band edge has d states."]}, "caution": "Some of these results are doubtful; see the notes after them.", "structure": {"origin_choice": 2, "cell": {"a": 11.071}, "sites": [["Cd", "8a", 0.125, 0.125, 0.125], ["Cr", "16d", 0.5, 0.5, 0.5], ["Se", "32e", 0.2656, 0.2656, 0.2656]], "relaxed_in": "BLYP", "starting_structure": "a measured one from the Crystallography Open Database"}, "values": {"electronic_permittivity": 12.53, "static_permittivity": 15.9, "refractive_index": 3.54, "birefringence": 0, "lowest_optical_vibration_at_Γ_in_cm⁻¹": 76, "highest_vibration_at_Γ_without_the_longitudinal_shift_in_cm⁻¹": 259, "highest_vibration_at_Γ_with_the_longitudinal_shift_in_cm⁻¹": 259}, "notes_on_the_results": {"notes": ["Our DFT code calculated the response to a field and the vibrations at Γ by perturbation theory in BLYP, for the relaxed crystal, in its magnetic order. The k-mesh may be coarse for the vibrations. It wasn't refined further, since a small error in their forces would change the static permittivity by under 4%.", "Electronic permittivity ε∞, with the ions held: 12.53. Well below the gap and above the vibrations, the mean gives a refractive index of 3.540. In BLYP, whose gaps are usually too narrow, the least direct gap is only 0.54 eV, so the index and the figures that follow from it may be too large. In our tests r²SCAN's ε∞ was 7% above measurement in GaAs, but 29% in Cu₂O, whose band edge has d states.", "Born charges in e, as means over directions: Cd +2.52, Cr +2.12 (principal values +1.26, +1.26 and +3.83), Se −1.69.", "Static permittivity, with the ions free and the cell held: 15.9. Of the 3.39 that the ions add to the mean, 2.10 comes from the vibration at 222 cm⁻¹ (kinetic energy 76% Cr and 23% Se), 0.84 from that at 76 cm⁻¹ (53% Cd, 34% Se and 13% Cr) and 0.34 from that at 164 cm⁻¹ (62% Se, 25% Cd and 14% Cr). The polar vibrations' mean frequency, weighted by what each adds and taken over inverse squares, is 129 cm⁻¹.", "Optical vibrations at Γ, without the longitudinal shift, in cm⁻¹: 76* (×3), 77 (×3), 87 (×3), 121 (×3), 133 (×2), 139 (×2), 149 (×3), 164* (×3), 187 (×3), 192 (×2), 194, 202 (×3), 207, 222* (×3), 249* (×3), 259. Those marked * are infrared-active. The lowest one's kinetic energy is 53% Cd, 34% Se and 13% Cr, and the highest one's 95% Cr. With the field that a long polar wave brings, the polar vibrations reach 252 cm⁻¹ at most, so the highest frequency is still the 259 of one that isn't polar."], "on_the_method": {"caveats": ["In BLYP, whose gaps are usually too narrow, the least direct gap is only 0.54 eV, so the index and the figures that follow from it may be too large."]}}, "run_times": {"this_calculation": ["Our DFT code, BLYP DFPT Γ-point phonons, permittivity and Born charges with their ground state (14 atoms, 5×5×5 k-mesh, 10×10×10 k-mesh for the field's response in a reduced basis, spin-polarised): 11 min on 16 vCPUs (Intel Xeon)."]}}